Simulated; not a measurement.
{"series": "Capture at the levels of Tc_Hf in monoclinic HfO₂", "what_changes": "the charge", "about": "These values are gathered from the members' own records, and the series may have further members that aren't given here. A pair of members is compared in the methods that have both. The methods disagree on it if two put it in opposite orders, each by more than any stated margin, and it's otherwise too close to tell if one is within that margin. Signs are counted likewise. A percentage is null where the mean size is within the margin. Agreement between methods doesn't show that they're right.", "quantities": [{"quantity": "the level above the valence band, in eV", "methods_and_checks": ["DFT, in supercells of 120 to 224 sites, with the screened hybrid HSE06, r²SCAN with 1/ε∞ of exact exchange (DD-r²SCAN), the middle-range hybrid HISS and plain r²SCAN. Each has its own band edges and its own curves, along the line between the two charges' minima. A small v is a vacancy. HSE06's levels passed their lab check, missing 55 measured ones, mostly in Si, Ge and GaN, by 0.13 eV on average (10% of the gap), while HISS's and r²SCAN's failed it. HSE06's differences within a host missed by 0.14 eV, nearly their own mean size, its only three in oxides were about 0.4 eV too shallow, and no gate oxide or silicon nitride was checked."], "members": [{"member": "(+3/+2)", "note": "Its own record has further notes.", "DD-r²SCAN": 0.68, "HISS": 0.51, "r²SCAN": 0.04}, {"member": "(+2/+1)", "HSE06": 1.03, "DD-r²SCAN": 1.25, "HISS": 1.15, "r²SCAN": 0.56}, {"member": "(+1/0)", "HSE06": 1.94, "DD-r²SCAN": 2.15, "HISS": 2.13, "r²SCAN": 1.43}, {"member": "(0/-1)", "HSE06": 3.9, "DD-r²SCAN": 4.41, "HISS": 4.35, "r²SCAN": 3.33}, {"member": "(-1/-2)", "HSE06": 4.9, "DD-r²SCAN": 5.39, "HISS": 5.55, "r²SCAN": 4.11}, {"member": "(-2/-3)", "note": "-3 is never the stable charge. Its own record has further notes.", "HSE06": 5.34, "DD-r²SCAN": 6.0, "HISS": 6.41, "r²SCAN": 4.37}, {"member": "(-4/-5)", "note": "-4 is never the stable charge.", "HSE06": 5.09, "DD-r²SCAN": 5.66, "HISS": 5.95, "r²SCAN": 4.17}]}, {"quantity": "the mean of the two charges' relaxation energies, in eV", "methods_and_checks": ["DFT, in supercells of 120 to 224 sites, with the screened hybrid HSE06, r²SCAN with 1/ε∞ of exact exchange (DD-r²SCAN), the middle-range hybrid HISS and plain r²SCAN. Each has its own band edges and its own curves, along the line between the two charges' minima. A small v is a vacancy. These missed their lab check: 20 in HSE06, mostly in GaN, were too large by 0.17 eV on average (53% of their mean), as an offset and not a factor, though changes within a host were good to 28%."], "members": [{"member": "(+3/+2)", "note": "Its own record has further notes.", "HSE06": 0.87, "DD-r²SCAN": 0.9, "HISS": 0.98, "r²SCAN": 0.7}, {"member": "(+2/+1)", "HSE06": 0.95, "DD-r²SCAN": 0.99, "HISS": 1.06, "r²SCAN": 0.82}, {"member": "(+1/0)", "HSE06": 1.45, "DD-r²SCAN": 1.49, "HISS": 1.57, "r²SCAN": 1.3}, {"member": "(0/-1)", "HSE06": 0.85, "DD-r²SCAN": 0.89, "HISS": 0.94, "r²SCAN": 0.77}, {"member": "(-1/-2)", "HSE06": 0.85, "DD-r²SCAN": 0.88, "HISS": 0.93, "r²SCAN": 0.74}, {"member": "(-2/-3)", "note": "-3 is never the stable charge. Its own record has further notes.", "HSE06": 1.39, "DD-r²SCAN": 1.47, "HISS": 1.52, "r²SCAN": 1.24}, {"member": "(-4/-5)", "note": "-4 is never the stable charge.", "HSE06": 0.84, "DD-r²SCAN": 0.87, "HISS": 0.92, "r²SCAN": 0.75}], "agreement": {"margin": 0.03, "all methods": {"on_each_member's_sign": {"agree": 7, "disagree": 0}, "on_each_pair's_order": {"agree": 14, "too_close_to_tell": 4}}, "DD-r²SCAN against HSE06": {"on_each_member's_sign": {"agree": 7, "disagree": 0}, "on_each_pair's_order": {"agree": 14, "disagree": 0, "too_close_to_tell": 7}, "mean_difference": 0.0414, "mean_absolute_difference_as_percent_of_the_mean_size": 4.0, "mean_absolute_difference_in_changes_between_members_as_percent_of_their_mean_size": 6.0}, "HISS against HSE06": {"on_each_member's_sign": {"agree": 7, "disagree": 0}, "on_each_pair's_order": {"agree": 15, "disagree": 0, "too_close_to_tell": 6}, "mean_difference": 0.103, "mean_absolute_difference_as_percent_of_the_mean_size": 10.0, "mean_absolute_difference_in_changes_between_members_as_percent_of_their_mean_size": 8.3}, "r²SCAN against HSE06": {"on_each_member's_sign": {"agree": 7, "disagree": 0}, "on_each_pair's_order": {"agree": 15, "disagree": 0, "too_close_to_tell": 6}, "mean_difference": -0.126, "mean_absolute_difference_as_percent_of_the_mean_size": 12.2, "mean_absolute_difference_in_changes_between_members_as_percent_of_their_mean_size": 14.3}}}, {"quantity": "the classical barrier to capturing an electron, in eV, where the level is in the gap and the curves give one under 2.5", "methods_and_checks": ["DFT, in supercells of 120 to 224 sites, with the screened hybrid HSE06, r²SCAN with 1/ε∞ of exact exchange (DD-r²SCAN), the middle-range hybrid HISS and plain r²SCAN. Each has its own band edges and its own curves, along the line between the two charges' minima. A small v is a vacancy. These missed their lab check: half of 16 in HSE06 were 0.12 to 2.3 eV where the measured activation energy is under 0.09, so a high one doesn't show that the real capture is slow."], "members": [{"member": "(+3/+2)", "note": "Its own record has further notes. HSE06's is over 2.5."}, {"member": "(+2/+1)", "note": "HSE06's is over 2.5."}, {"member": "(+1/0)", "note": "HSE06's, DD-r²SCAN's, HISS's and r²SCAN's rest on an extended curve."}, {"member": "(0/-1)", "note": "HSE06's, DD-r²SCAN's and HISS's rest on an extended curve.", "r²SCAN": 0.09}, {"member": "(-1/-2)", "HSE06": 0.0, "DD-r²SCAN": 0.04, "HISS": 0.0, "r²SCAN": 0.02}, {"member": "(-2/-3)", "note": "-3 is never the stable charge. Its own record has further notes."}, {"member": "(-4/-5)", "note": "-4 is never the stable charge.", "HSE06": 0.01, "DD-r²SCAN": 0.0, "HISS": 0.02, "r²SCAN": 0.04}]}, {"quantity": "the classical barrier to capturing a hole, in eV, where the level is in the gap and the curves give one under 2.5", "methods_and_checks": ["DFT, in supercells of 120 to 224 sites, with the screened hybrid HSE06, r²SCAN with 1/ε∞ of exact exchange (DD-r²SCAN), the middle-range hybrid HISS and plain r²SCAN. Each has its own band edges and its own curves, along the line between the two charges' minima. A small v is a vacancy. These missed their lab check: half of 16 in HSE06 were 0.12 to 2.3 eV where the measured activation energy is under 0.09, so a high one doesn't show that the real capture is slow."], "members": [{"member": "(+3/+2)", "note": "Its own record has further notes.", "HSE06": 0.05, "DD-r²SCAN": 0.01, "HISS": 0.05}, {"member": "(+2/+1)", "HSE06": 0.0, "DD-r²SCAN": 0.03, "HISS": 0.01, "r²SCAN": 0.02}, {"member": "(+1/0)", "note": "HSE06's, DD-r²SCAN's, HISS's and r²SCAN's rest on an extended curve.", "r²SCAN": 0.02}, {"member": "(0/-1)", "note": "HSE06's is over 2.5."}, {"member": "(-1/-2)", "note": "HSE06's is over 2.5."}, {"member": "(-2/-3)", "note": "-3 is never the stable charge. Its own record has further notes. HSE06's is over 2.5."}, {"member": "(-4/-5)", "note": "-4 is never the stable charge. HSE06's is over 2.5."}]}]}